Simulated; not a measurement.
{"formula": "PtBi5", "space_group": "Cm", "property": "optical response and colour of a metal", "method": {"name": "r²SCAN+rVV10", "program": "dft", "known_error": "In our tests on 21 metals, its reflectance near 633 nm missed the measured one by 4 percentage points in the median, but by 19 to 28 in copper, TiN and AuAl₂, and in an earlier test by 38 in VN."}, "notes": ["The spectrum is that of independent particles, without local fields or spin–orbit coupling. The free electrons' damping isn't calculated, but taken as 0.1 eV. The transitions between bands are smeared by 0.1 eV, and their lifetimes, which would smooth peaks and dips, are left out.", "A reflectance is a flat surface's at normal incidence, and the colour is that of its mirror reflection in daylight. They and ε are means over polarisations. The film is free-standing and has that mean ε, and the sunlight is AM1.5G. The sphere is far smaller than the wavelength, and a value for a range is a mean over photon energy.", "The lowest plasmon is taken as the first energy at which ε₁ rises through zero with an ε₂ under 2, or under 5 if that zero is sharp. The strongest peak of energy loss can lie far higher. Over 8 eV ε₁ often grazes zero, so the plasmon can be many eV wide, and another zero could have counted. Its energy hasn't been tested against measurement."], "caution": "The crystal's structure or ground state is in some doubt; see the notes after the results.", "structure": {"cell": {"a": 13.013, "b": 4.003, "c": 6.797, "beta": 93.8}, "sites": [["Pt", "2a", 0, 0, 0], ["Bi", "2a", 0.048, 0, 0.4033], ["Bi", "2a", 0.3648, 0, 0.1482], ["Bi", "2a", 0.4215, 0, 0.7183], ["Bi", "2a", 0.6505, 0, -0.0361], ["Bi", "2a", 0.7247, 0, 0.5297]], "relaxed_in": "r²SCAN+rVV10", "starting_structure": "a calculated one from the Alexandria database"}, "values": {"unscreened_plasma_energy_of_free_electrons_eV": 3.94, "least_unscreened_plasma_energy_over_polarisations_eV": 3.12, "polarisation_of_plasmon_and_onset": "in the direction in which the crystal conducts best", "lowest_plasmon_eV": 15.24, "interband_onset_eV": null, "reflectance_percent": {"450 nm": 67, "550 nm": 69, "633 nm": 69, "650 nm": 68}, "permittivity_at_633_nm": {"ε1": -12, "ε2": 34}, "interband_ε2": {"0.5 eV": 90, "0.75 eV": 84, "1 eV": 67, "1.25 eV": 53, "1.5 eV": 42, "2 eV": 33, "3 eV": 15, "5 eV": 5.6}, "plasmonic_quality_−ε1/ε2_at_633_nm": 0.36, "colour_CIELAB": {"L*": 86, "a*": 0, "b*": 2, "C*": 2}, "sunlight_absorbed_by_an_opaque_piece_percent": 31, "daylight_through_a_10_nm_film_percent": 14, "width_of_hyperbolic_range_eV": 0.0, "absorption_of_a_small_sphere_in_water_um2_per_um3": {"400 to 700 nm": 11, "700 to 1350 nm": 3.0}, "mean_interband_ε2_from_800_to_2500_nm": 67}, "ground_state": {"method": "r²SCAN+rVV10", "program": "dft", "energy_above_hull_meV_per_atom": 108, "magnetic_order": "none"}, "notes_on_the_results": {"notes": ["The free electrons' plasma energy is 3.94 eV (4.9 along b, 3.6 at 24° from c and 3.1 at 20° from a). The plasmon is given for light polarised in the direction in which the crystal conducts best. With the transitions between bands, the lowest plasmon lies at 15.24 eV, where that polarisation's ε₁ rises through zero and ε₂, with the free electrons' part, is 0.65.", "Up to 8 eV, the mean ε₂ of the transitions between bands has a local peak of 89 at 0.6 eV. For light polarised in the direction in which the crystal conducts best, the ε₂ of the transitions between bands is already over 1 at 0.3 eV, the lowest energy that is looked at, so no onset is given. A clear window, in which it stays under 1 just above the plasmon, is looked for only where the plasmon lies under 5 eV.", "At 633 nm, depending on the polarisation, the reflectance runs from 68 to 70%, a contrast of 2 points.", "The absorption of a small sphere of it in water has no strong, clear peak between 0.5 and 5 eV, but rises to 88 μm² per μm³ by 5 eV. The sphere's plasmon needs ε₁ near −3.5 and a small ε₂.", "From 0.3 eV, the lowest energy that is looked at, to 1.44 eV, ε₁ is negative for one polarisation and positive for another. But to count as hyperbolic it has to be larger in size than ε₂ in both, and no such range is 0.05 eV wide. Within that stretch it comes nearest at 0.39 eV, where ε is −58 + 117i along b and 52 + 104i at 7° from a.", "The remaining notes are on the crystal's structure and ground state.", "The crystal's relaxation moved far from the starting structure."]}, "run_times": {"this_property": ["r²SCAN+rVV10 single point with independent-particle optics (6 atoms, 384 k-points, 102 bands, k·p interpolation between the k-points): 81 s on 16 vCPUs (Intel Xeon)."]}}